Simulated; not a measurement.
{"formula": "Mo9Se11", "space_group": "P6_3/m", "property": "dilute substitutional solute", "of": {"solute": "Sn"}, "method": {"name": "r²SCAN supercell, relaxed in a fixed cell and corrected for its strain", "program": "dft", "known_error": "In pure non-magnetic metals, plain r²SCAN missed 22 measured heats of solution by 0.13 eV on average and up to 0.5, 32 changes of volume by 0.6 Å³ and up to 3.8, with transition metals' the worst, and 18 bindings with a vacancy by 0.07 eV and up to 0.2, and all three heats at saturation were 0.3 to 0.7 eV too high; no compound was checked."}, "notes": ["One atom of Sn took the place of one of Se or Mo in a supercell of 80 atoms that repeats every 9.6 Å, and the atoms were relaxed in the fixed cell. Each of five unlike sites was calculated.", "An element's sites are numbered in the order in which the structure lists them."], "values": {"replaces": "Se", "site": ["Se", "12i", 0.0389, 0.3368, 0.0783], "heat_of_solution_from_its_element_eV": 0.57, "chemical_potential_of_the_replaced_atom_for_that_heat_from_its_element_eV": -1.12, "heat_of_solution_at_saturation_eV": 0.57, "change_of_volume_Å3_per_solute_atom": 1.6}, "structure": {"cell": {"a": 9.559, "c": 12.192}, "sites": [["Mo", "6h", 0.1789, 0.5007, 0.25], ["Mo", "12i", 0.1646, 0.6467, 0.0615], ["Se", "4f", "1/3", "2/3", 0.6031], ["Se", "6h", 0.0099, 0.6414, 0.25], ["Se", "12i", 0.0389, 0.3368, 0.0783]], "relaxed_in": "r²SCAN", "starting_structure": "a measured one from the Crystallography Open Database"}, "ground_state": {"method": "r²SCAN", "program": "dft", "energy_above_hull_meV_per_atom": 52, "magnetic_order": "none"}, "notes_on_the_results": {"notes": ["Its heat of solution on Se3 is 0.57 eV, counted from grey Sn (space group Fd-3m). By these energies the host lies above a mixture of other phases, and so can't grow in equilibrium. The conditions that those would set stand in for its growth, with a chemical potential, counted from the element at 0 K, of −1.12 eV for Se. The heat would be 0.69 eV on Se1, 1.13 eV on Se2, 1.92 eV on Mo2 and 3.01 eV on Mo1. None of the compounds of Sn that were calculated would form first in that growth, so the heat at saturation is the same. The higher the heat at saturation, the less dissolves. The host lies 52 meV per atom above its competing phases of other formulas, and is taken as level with them for the chemical potentials, which is a convention: setting them by the host and some of those phases could move a heat by many times that much. r²SCAN puts grey tin about 0.1 eV too low beside the metal, which raises a heat that is counted from it.", "With the Sn on Se3, relaxing moves the nearest atoms: 4 Mo by between 0.02 Å inwards and 0.13 Å outwards. The Sn ends 1.32 Å off the site, and as nearest neighbours has 2 Se at 2.72 to 3.00 Å and 3 Mo at 2.74 to 3.26 Å. By the cell's stress and the host's bulk modulus, each atom of Sn would swell the crystal by 1.6 Å³, or 7% of a mean atom's volume. This state has no moments, and no run started with one on the solute.", "On Se1 the Sn would change the volume by −1.4 Å³, ends 1.27 Å off the site, and has 4 Se at 2.85 to 2.91 Å and 1 Mo at 3.01 Å. On Se2 it would change the volume by +5.5 Å³, ends 1.37 Å off the site, and has 2 Se at 2.63 Å and 1 Mo at 2.70 Å. On Mo2 it would change the volume by +4.7 Å³, and has 5 Se at 2.67 to 2.92 Å and 5 Mo at 2.94 to 3.18 Å. On Mo1 it would change the volume by +5.3 Å³, ends 0.56 Å off the site, and has 4 Se at 2.58 to 2.71 Å and 4 Mo at 2.92 to 3.01 Å.", "No site between the atoms was calculated. Each cell was relaxed again after the Sn had been pushed 0.3 Å off its place, so that no symmetry could hold it. That lowered the cell's energy by 0.13 eV for the lone Sn on Se1, and the results above are for that form. A lower form may still have been missed. Zero-point motion and the entropy of vibrations are left out."]}, "run_times": {"this_property": ["Choice of a supercell: 2 s on 16 vCPUs (AMD EPYC).", "r²SCAN single point (40 atoms, 6×6×6 k-mesh): 4 s on one H100 GPU.", "r²SCAN single point, 14 runs: from 40 s (40 atoms, 6×6×6 k-mesh) to 8.1 min (80 atoms, 108 k-points) on 16 vCPUs, summing to 62 min.", "r²SCAN relaxation in a fixed cell, 16 runs (80 atoms, 18 k-points): from 2.3 min (6 steps) to 7.1 min (14 steps) on 16 vCPUs (AMD EPYC), summing to 64 min.", "Together these used 34 vCPU-hours and 4 s of an H100.", "Its runs, timed or not, include those on the perfect crystal, but not any shared ones behind its elements' energies and its competing phases."]}}